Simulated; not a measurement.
{"formula": "EuAl2Ge", "space_group": "Pnma", "property": "surface energy and work function", "of": {"face": "(1 0 0)", "termination": "Ge, with EuAl at 1.30 Å beneath it as cut"}, "method": {"name": "r²SCAN on a slab", "program": "dft", "known_error": "In our r²SCAN tests on four faces of Fe and Ni, work functions were 0.25 to 1.0 eV too low, and Fe's mean surface energy matched measurement; other magnets' are untested."}, "notes": ["The slab was started in the crystal's magnetic order, and no other was tried at the face.", "The surface stress is rough: in our test on one face of a metal, it went from 0.8 to 1.9 N/m with the mesh and the thickness.", "The moments are sizes, for each element's outermost atoms, however deep those lie. Each is within a sphere whose radius is about 0.4 of its atom's shortest bond, so a change in that bond at the face changes the value by that alone.", "The cut isn't flat, but goes round some atoms.", "The cut breaks 20.9 Eu–Al (3.19 to 3.68 Å), 12.5 Eu–Ge (3.14 Å) and 4.2 Al–Ge (2.49 Å) bonds per nm², for the two new faces together.", "The slab is bare and stoichiometric. A learned potential (PET-OMat) chose its cut and starting positions, from which r²SCAN relaxed it. A reconstruction may have been missed, and no other thickness was tried.", "The remaining notes are on the crystal's structure and ground state.", "r²SCAN puts Eu's filled 4f levels too high, which narrows the gap of a compound of divalent Eu or closes it, and its volume can be 5% too small.", "r²SCAN can choose the wrong magnetic order in a metal."], "caution": "The crystal's structure or ground state is in some doubt; see the notes after the results.", "structure": {"cell": {"a": 7.215, "b": 4.284, "c": 11.174}, "sites": [["Eu", "4c", 0.1458, 0.25, 0.1401], ["Al", "4c", 0.0273, 0.25, 0.6569], ["Al", "4c", 0.1496, 0.25, 0.4373], ["Ge", "4c", 0.1728, 0.25, 0.8593]], "relaxed_in": "r²SCAN", "starting_structure": "a calculated one from the Materials Project", "slab": {"atoms": 64, "thickness_A": 14.4, "surface_cell": {"a": 4.28, "b": 22.35, "gamma": 90.0}}}, "values": {"surface_energy_J_per_m2": 1.15, "work_function_eV": 4.13, "tensile_surface_stress_averaged_over_directions_N_per_m": 1.7, "outer_atoms_move_out_from_slab_middle_A": {"Ge": -0.02}, "moment_within_spheres_of_topmost_atoms_μB": {"Eu": 6.89}, "their_moment_within_spheres_in_the_crystal_μB": {"Eu": 6.82}}, "ground_state": {"method": "r²SCAN", "program": "dft", "energy_above_hull_meV_per_atom": 0, "magnetic_order": "antiferromagnetic", "kind_of_order_is_decided_in_this_method": false}, "notes_on_the_results": {"notes": ["Another cut of this face gives 1.1 J/m², as the mean of its two sides.", "The remaining notes are on the crystal's structure and ground state.", "The magnetic order is undecided, since the lowest states are too close to rank with confidence."]}, "run_times": {"this_property": ["The learned potential PET-OMat, first guess at the structure, which DFT may not use (32 atoms): 10 s on 4 vCPUs (AMD EPYC).", "The learned potential PET-OMat, screening and relaxations of candidate slabs, 4 runs: from 64 s (at most 96 atoms, 1 face) to 4.8 min (at most 151 atoms, 4 faces) on 16 vCPUs (AMD EPYC), summing to 12 min.", "r²SCAN relaxation in a fixed cell, 5 runs (spin-polarised, cell with vacuum, 5 steps): from 1.8 min (32 atoms, 27 k-points) to 18 min (128 atoms, 9 k-points) on 16 vCPUs (Intel Xeon), summing to 44 min.", "r²SCAN single point, 8 runs (spin-polarised): from 2.0 min (32 atoms, 52 k-points, cell with vacuum) to 17 min (128 atoms, 16 k-points, cell with vacuum) on 16 vCPUs (Intel Xeon), summing to 51 min.", "Together these used 28 vCPU-hours.", "These runs were for 5 cuts of its faces together."]}}